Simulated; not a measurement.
{"property": "core-level binding energies and their shifts (XPS)", "surface": "bare GaN(10-10)", "species": "GaMe3 (trimethylgallium), after a reaction on the surface. It is split into CH3Ga (bonded to the surface's Ga and N) and 2 × CH3 (bonded to the surface's Ga). Within the adsorbate 2 Ga–C bonds opened.", "structure_from": "r²SCAN+rVV10 in our DFT code relaxed it, after a search with a learned potential. That search was for the whole adsorbate and met this product on the way, so other products may lie lower, and the barrier to it wasn't calculated. In that functional it lies at -2.71 eV from the clean slab and the free adsorbate.", "series": ["Core levels of the products of the adsorption of the compounds MMe3 on bare GaN(10-10), changing the central atom M", "Core levels of the products of the adsorption of GaMe3 on the bare nonpolar faces of hexagonal semiconductors, changing the compound", "Core levels of the products of the adsorption of GaMe3 on GaN(10-10), changing how the surface is ended"], "slab": "The slab was cut from the bulk crystal, with 4 bilayers and a bare, relaxed back. The lowest 2 are held. Here its cell has 49 Ga, 48 N, 3 C and 9 H in all, on 0.99 nm², which makes 1.01 of the added species per nm².", "definition": "A binding energy is the energy that takes one electron out of that atom's core shell, with the other electrons relaxed and the nuclei held, as in the main line of an X-ray photoelectron spectrum (XPS). It counts from the clean face's vacuum level, with the substrate's own lines held where they are on the clean face, as spectra are aligned in practice. A measured spectrum counts from the sample's Fermi level, and so lies several eV lower, so it's the distances between the lines here, the substrate's included, that compare with one. A shift is this line less the other, so that a positive one is a higher binding energy. Its initial-state part is the change in the depth of the shell's Kohn–Sham level without a hole, and its final-state part is the rest, which is negative where the hole is better screened. Satellites, multiplets and vibrations are left out.", "method": "Plane-wave PAW DFT in VASP 6.6.1, in r²SCAN, HSE06 and PBEsol, all on that one structure, with a cutoff of 450 eV, real-space projectors, Gaussian smearing of 0.05 eV, the Γ point, and the Coulomb kernel cut off across the vacuum. The PAW files are Ga_d, N_GW, C and H. Each energy is the difference of two self-consistent total energies, with and without the hole (ΔSCF). The hole is spherical and has no spin, and the rest of the core is frozen. The runs have no spin. The electron leaves the slab. Our own classical correction turns the thin slab, with a hole in every cell, into a thick solid with one hole. It treats the hole as a charge in a layered dielectric (after Komsa and Pasquarello, Phys. Rev. Lett. 110, 095505, 2013), whose permittivity is the slab's own answer to a field in r²SCAN. With a hole the bands' fillings are held, with few or no empty bands, so VASP's warnings of too few bands and of their order are expected. The energy is minimised until a step gains under 3 meV, or for at most 16 steps (twice, if those still gain over 30), in PBEsol from the ground state's orbitals, and then in each other functional from the last one's. That aims at the state which grows out of the ground state, though where the hole pulls an empty level down, electrons can drift into it. Charges are Bader's, from critic2, and count the hole's own. They're only a rough guide to a shift, since a hole makes its atom's basin swell, and the border between two atoms of one element moves easily. So a species' gain of Bader electrons overstates what the hole draws from the slab, most of all where its atom is bonded to the surface. A bond here is a distance within about 0.4 Å of the sum of two covalent radii.", "scale": "The calculation gives only differences, so each functional is made to match one measured line of each element, which no shift depends on: Ga 2p3/2 at 1116.4 eV from the Fermi level in gallium (as given by the X-Ray Data Booklet), with HSE06 made to match r²SCAN on GaMe3 gas instead; C 1s at 290.84 eV in CH4 gas (as given by Wang and Chong, 2025); N 1s at 405.52 eV in NH3 gas (as given by Jana and Herbert, 2023). ", "known_errors": "Our lab check was on OH, water and small molecules on oxides, half of them on TiO₂. r²SCAN missed 14 measured shifts between two lines of one element in one sample by 0.30 eV on average, or 11% of their mean size (HSE06 by 0.31 eV and PBEsol by 0.29 eV), and by 1.1 at most, and had the right sign in 14 of the 14 of 0.2 eV or more. It missed 4 distances between lines of unlike elements by 0.34 eV on average, or 0.16% (HSE06 by 0.26 eV and PBEsol by 0.53 eV), and by 0.5 at most. That met our own marks. It had no case like this one, with such a species on this sort of substrate, so these values' errors may be larger. The scale of Ga is set in a metallic crystal, and carries over to other materials less well. On such scales r²SCAN's binding energies of gases were off from measurements by -0.1 to +0.1 eV for Sn, -1.2 to -0.3 eV for Ti, -1.1 to -0.3 eV for Cr, +0.3 to +0.4 eV for Fe and +0.2 to +0.9 eV for Co (at most 0.3%), and no other element was tested. A distance between such a line and another element's has that error too, and shifts between like compounds should be surer. On the molecules by which we chose the PAW files, r²SCAN's shifts differed on average from those of all-electron PySCF, whose whole core relaxes, by 0.04 eV for Ga (2%; 4 molecules; 0.29 eV in the final-state part alone), 0.05 eV for C (1%; 10 molecules; 0.03 eV in the final-state part alone) and 0.04 eV for N (1%; 8 molecules; 0.02 eV in the final-state part alone). In tests on a few insulators and semiconductors, a line moved by 0.03 eV on average and 0.16 at most with the holes twice as far apart, at the same coverage (21 holes, in PBEsol); by 0.03 eV on average and 0.10 at most with a thicker slab (9 holes, in PBEsol); by 0.01 eV on average and 0.08 at most with a finer k-mesh (15 holes, in PBEsol); by 0.03 eV on average and 0.13 at most with a cutoff of 600 eV and exact projectors (9 holes, in r²SCAN). Between our thin slabs of one compound, the distance of the substrate's own lines from each other varies by up to about 0.4 eV (0.7 in SrTiO₃). No shift of a surface species from a free molecule was checked against measurements, and such a one also has the error of the face's vacuum level. The lines are for this coverage, and include the field of the species in the other cells. In three PBEsol tests outside metals, a quarter of the coverage moved a line by 0.14 to 0.37 eV, or 14 to 27% of the species' change to the vacuum level. A line also depends on its structure: bonds 0.02 Å shorter moved one molecule's Hf 4f by 0.22 eV.", "substrate": {"about": "Its own lines are of a hole on one atom near the clean slab's middle, which is only 5 Å under its outermost atoms, moved by their initial-state shifts to the mean of that element's atoms there.", "binding_energy_eV": {"Ga 2p3/2": {"r²SCAN": 1121.56, "HSE06": 1121.52, "PBEsol": 1121.49}, "N 1s": {"r²SCAN": 401.79, "HSE06": 401.79, "PBEsol": 402.08}}, "electronic_permittivity_in_the_slab's_middle_in_r²SCAN": 6.0, "change_of_the_vacuum_level_from_the_clean_face's_in_r²SCAN_eV": -0.48}, "lines": [{"line": "Ga 2p3/2", "atom": "Ga1", "which_is": "Ga in CH3Ga, bonded to C, and to 2 N and Ga of the surface", "atoms_like_it_with_itself": 1, "bond_lengths_ang": {"C": [1.93], "surface N": [1.95, 1.95], "surface Ga": [2.51]}, "height_over_the_clean_face's_outermost_heavy_atom_ang": 1.4, "binding_energy_eV": {"r²SCAN": 1123.12, "HSE06": 1123.16, "PBEsol": 1122.96}, "shifts": [{"from": "the substrate's own line", "eV": {"r²SCAN": 1.56, "HSE06": 1.64, "PBEsol": 1.47}, "initial-state_part_in_r²SCAN_eV": 1.45, "final-state_part_in_r²SCAN_eV": 0.11}, {"from": "free GaMe3's Ga bonded to 3 C", "eV": {"r²SCAN": -0.04, "HSE06": 0.0, "PBEsol": -0.11}, "initial-state_part_in_r²SCAN_eV": 1.67, "final-state_part_in_r²SCAN_eV": -1.71}], "in_r²SCAN": {"bader_charge_without_and_with_the_hole_e": [1.4, 1.62], "species'_gain_of_bader_electrons_with_the_hole": 0.46, "correction_for_the_hole's_images_already_included_eV": 3.35}}, {"line": "C 1s", "atom": "C2", "which_is": "C in CH3, bonded to 3 H, and to Ga of the surface", "atoms_like_it_with_itself": 2, "bond_lengths_ang": {"H": [1.09, 1.09, 1.09], "surface Ga": [1.97]}, "height_over_the_clean_face's_outermost_heavy_atom_ang": 2.0, "binding_energy_eV": {"r²SCAN": 288.4, "HSE06": 288.36, "PBEsol": 288.5}, "shifts": [{"from": "free GaMe3's C bonded to 3 H and Ga", "eV": {"r²SCAN": -1.18, "HSE06": -1.24, "PBEsol": -1.17}, "initial-state_part_in_r²SCAN_eV": 0.39, "final-state_part_in_r²SCAN_eV": -1.57}], "in_r²SCAN": {"bader_charge_without_and_with_the_hole_e": [-0.41, -1.24], "species'_gain_of_bader_electrons_with_the_hole": 0.38, "correction_for_the_hole's_images_already_included_eV": 3.49}}, {"line": "C 1s", "atom": "C3", "which_is": "C in CH3Ga, bonded to 3 H and Ga", "atoms_like_it_with_itself": 1, "bond_lengths_ang": {"H": [1.09, 1.09, 1.09], "Ga": [1.93]}, "height_over_the_clean_face's_outermost_heavy_atom_ang": 3.2, "binding_energy_eV": {"r²SCAN": 289.76, "HSE06": 289.77, "PBEsol": 289.81}, "shifts": [{"from": "free GaMe3's C bonded to 3 H and Ga", "eV": {"r²SCAN": 0.18, "HSE06": 0.18, "PBEsol": 0.14}, "initial-state_part_in_r²SCAN_eV": 1.65, "final-state_part_in_r²SCAN_eV": -1.47}], "in_r²SCAN": {"bader_charge_without_and_with_the_hole_e": [-0.41, -1.22], "species'_gain_of_bader_electrons_with_the_hole": 0.35, "correction_for_the_hole's_images_already_included_eV": 3.71}}, {"line": "Ga 2p3/2", "atom": "Ga4", "which_is": "surface Ga bonded to 4 N, and to Ga of the species", "atoms_like_it_with_itself": 1, "bond_lengths_ang": {"N": [1.86, 1.94, 1.94, 1.95], "species Ga": [2.51]}, "height_over_the_clean_face's_outermost_heavy_atom_ang": -1.1, "binding_energy_eV": {"r²SCAN": 1121.71, "HSE06": 1121.67, "PBEsol": 1121.62}, "shifts": [{"from": "the substrate's own line", "eV": {"r²SCAN": 0.15, "HSE06": 0.16, "PBEsol": 0.12}, "initial-state_part_in_r²SCAN_eV": 0.17, "final-state_part_in_r²SCAN_eV": -0.02}], "in_r²SCAN": {"bader_charge_without_and_with_the_hole_e": [1.58, 1.9], "correction_for_the_hole's_images_already_included_eV": 3.12}}, {"line": "N 1s", "atom": "N5", "which_is": "surface N bonded to 3 Ga, and to Ga of the species", "atoms_like_it_with_itself": 2, "bond_lengths_ang": {"Ga": [1.94, 1.97, 2.02], "species Ga": [1.95]}, "height_over_the_clean_face's_outermost_heavy_atom_ang": 0.0, "binding_energy_eV": {"r²SCAN": 401.73, "HSE06": 401.76, "PBEsol": 402.01}, "shifts": [{"from": "the substrate's own line", "eV": {"r²SCAN": -0.06, "HSE06": -0.03, "PBEsol": -0.07}, "initial-state_part_in_r²SCAN_eV": -0.09, "final-state_part_in_r²SCAN_eV": 0.03}], "in_r²SCAN": {"bader_charge_without_and_with_the_hole_e": [-1.61, -1.35], "correction_for_the_hole's_images_already_included_eV": 3.22}}, {"line": "Ga 2p3/2", "atom": "Ga6", "which_is": "surface Ga bonded to 3 N, and to C of the species", "atoms_like_it_with_itself": 2, "bond_lengths_ang": {"N": [1.96, 1.97, 2.02], "species C": [1.97]}, "height_over_the_clean_face's_outermost_heavy_atom_ang": 0.1, "binding_energy_eV": {"r²SCAN": 1121.53, "HSE06": 1121.49, "PBEsol": 1121.46}, "shifts": [{"from": "the substrate's own line", "eV": {"r²SCAN": -0.03, "HSE06": -0.03, "PBEsol": -0.03}, "initial-state_part_in_r²SCAN_eV": -0.12, "final-state_part_in_r²SCAN_eV": 0.09}], "in_r²SCAN": {"bader_charge_without_and_with_the_hole_e": [1.5, 1.79], "correction_for_the_hole's_images_already_included_eV": 3.23}}], "agreement_of_the_functionals": {"shifts_whose_sign_they_agree_on": 4, "shifts_whose_sign_they_disagree_on": 0, "other_shifts_within_0.1_eV_of_zero_in_one_or_more": 3, "their_mean_span": "0.07 eV, or 15% of the shifts' mean size"}, "clean_face's_top_atoms'_binding_energies_in_r²SCAN_eV": ["N bonded to 3 Ga, 0.0 Å deep: 400.98", "Ga bonded to 3 N, 0.3 Å deep: 1122.21", "Ga bonded to 4 N, 0.8 Å deep: 1121.22", "N bonded to 4 Ga, 0.9 Å deep: 402.21"], "structure": {"about": "In Å, with z along the outward normal. The atoms with lines are numbered, and the rest of the species and the slab's nearest atoms follow.", "cell_ang": [[10.845, 0.0, 0.0], [-4.937, 9.095, 0.0], [0.0, 0.0, 23.0]], "atoms": ["Ga1 0.00 0.00 0.00", "C2 -0.24 -3.22 0.68", "C3 -0.29 0.50 1.84", "Ga4 -0.15 0.30 -2.49", "N5 -1.12 -0.90 -1.32", "Ga6 -0.29 -2.73 -1.23", "H -0.80 -0.31 2.37", "H -0.93 1.38 1.87", "H 0.65 0.73 2.33", "C 2.89 -1.66 0.67", "H 3.94 -1.42 0.85", "H 2.76 -2.73 0.86", "H 2.30 -1.10 1.39", "H 0.32 -2.54 1.32", "H -1.27 -3.24 1.06", "H 0.20 -4.21 0.80", "N 0.16 -0.28 -4.23", "N 1.38 0.45 -1.30", "N -1.07 2.01 -2.30", "N 1.37 -2.50 -2.24", "Ga -2.90 -1.20 -2.10", "N -1.40 -4.02 -2.24", "Ga 2.47 -1.24 -1.22", "N -3.72 3.55 -1.39", "N -0.93 5.07 -1.39", "Ga -1.58 -0.46 -5.02", "Ga 1.26 1.09 -5.02", "Ga 1.09 -1.99 -4.08", "Ga -2.65 4.90 -2.17", "N 4.15 -1.00 -2.24", "Ga 2.60 1.78 -2.10", "Ga -1.42 2.64 -4.18", "Ga -5.45 3.35 -2.14", "N -3.86 0.49 -2.23", "Ga -3.18 -4.09 -1.61", "N -2.63 -1.73 -4.04", "Ga -1.70 -3.45 -4.10", "Ga -2.87 1.99 -1.67", "Ga -0.09 3.51 -1.66", "N -4.02 -2.51 -1.33"]}, "run_times": ["the ground state of a slab in VASP, in PBEsol and then r²SCAN and then HSE06, with its answer to a field (109 atoms): 1,871 s on 16 vCPUs (Intel Xeon).", "a core hole of a slab in VASP, in PBEsol and then r²SCAN and then HSE06, 6 runs (109 atoms): 855 to 1,248 s each on 16 vCPUs (AMD EPYC, Intel Xeon)."]}